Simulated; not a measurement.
{"formula": "MoSe2", "space_group": "P6_3/mmc", "property": "a dopant's or impurity's charge states, levels and formation energy", "of": {"defect": "interstitial F"}, "series": ["Guests between the atoms in MoSe2 (P6_3/mmc)", "F between the atoms in different crystals"], "results": {"r²SCAN+rVV10": {"method": {"name": "r²SCAN+rVV10 supercell at one k-point, searched from several starting structures in PBEsol, corrected for its size, and set against HSE06's band edges, with the energies of the states that are stable or nearly so from a larger supercell of 114 atoms at four k-points", "program": "VASP 6.6.1 for the supercells and the alignment of the band edges, and our DFT code for the host's permittivities, gap in HSE06 and competing phases, with our own scripts for the search, the relaxations and the size correction", "known_error": "As it's run here, against 10 measured levels of interstitials (all in Si or Ge), this method was 0.08 eV off on average, or 7% of the gap (18% at worst), where guessing mid-gap is 27% off. Any that it didn't find in the gap (2) count as at its edge. That passed our mark. The tests of the method as it's run here weren't blind: the calculation, and our rules for which values count, were refined after results on those cases had been seen, though nothing was fitted to them. Formation energies were checked only for 8 interstitial 3d metals in Si, and were 0.43 eV (16%) from measured ones on average, and mostly too low.", "formation_energies": "They are VASP's, all raised by 0.05 eV, which is our DFT code's difference from it on single points at a charge of −1, each with its own elements. That is because VASP's PAW files here are lighter."}, "values": {"host_band_gap_in_HSE06_eV": 1.39, "stable_charges": [0, -1], "transition_levels": [{"charges": "0/-1", "rests_on": "a hydrogen-like model with r²SCAN's band mass", "above_valence_band_eV": 0.08, "below_conduction_band_eV": 1.31, "kind": "shallow acceptor"}], "formation_energy_with_fermi_level_at_valence_band_top_eV": {"+1": 2.25, "0": 2.12, "-1": 2.2}, "formation_energy_with_fermi_level_in_mid_gap_eV": 1.51, "growth_for_these_energies": {"favours_the_defect": "most", "chemical_potentials_from_elements_at_0_K_eV": {"F": -2.8}, "in_equilibrium_with": ["elemental Se", "solid MoF₅ from the Materials Project"]}}, "bader_charges": {"method": "Bader's partition of r²SCAN+rVV10's density in our DFT code, on VASP's structures and spins, in units of e. They are usually much smaller than formal charges.", "by_the_cell's_charge": {"−1": {"guest": -0.74, "nearest_neighbours": [{"element": "Se", "count": 6, "mean_charge": -0.43, "in_the_perfect_crystal": -0.53}]}}}, "second_code": {"method": "Our DFT code repeated the stable states in r²SCAN+rVV10 as single points on VASP's structures and spins, with its own PAW files and its own energies of the elements. It then searched each for a lower electronic state, with the spin free and the atoms held. The structures, the band edges, any change in a larger supercell and any hydrogen-like estimate are taken from the first calculation, so those aren't checked.", "formation_energy_from_the_elements_in_mid_gap": {"VASP_eV": -1.34, "dft_eV": -1.29, "difference_as_percent": 3.6}, "search_by_charge": {"−1": "It found no state more than 0.05 eV lower."}}}, "HSE06": {"method": {"name": "HSE06 supercell at one k-point, with the atoms relaxed from where r²SCAN+rVV10 left them after a search in PBEsol, and corrected for its size, with r²SCAN+rVV10's changes of energy in a larger supercell of 114 atoms at four k-points", "program": "Our DFT code, after the semilocal runs in VASP 6.6.1, with our own scripts for the search, the relaxations and the size correction", "known_error": "As it's run here, against 9 measured levels of interstitials (all in Si or Ge), this method was 0.13 eV off on average, or 12% of the gap (28% at worst), where guessing mid-gap is 26% off. Any that it didn't find in the gap (2) count as at its edge. That missed our pass mark, since it lacked over a fifth of the levels. It gave no value for 1 more. The tests of the method as it's run here weren't blind: the calculation, and our rules for which values count, were refined after results on those cases had been seen, though nothing was fitted to them."}, "values": {"host_band_gap_eV": 1.41, "stable_charges": [1, 0, -1], "transition_levels": [{"charges": "+1/0", "above_valence_band_eV": 0.03, "below_conduction_band_eV": 1.39}, {"charges": "0/-1", "rests_on": "a hydrogen-like model with r²SCAN's band mass", "above_valence_band_eV": 0.08, "below_conduction_band_eV": 1.33, "kind": "shallow acceptor"}]}}, "DD-RSH-CAM": {"method": {"name": "DD-RSH-CAM supercell at one k-point, with the atoms relaxed from where r²SCAN+rVV10 left them after a search in PBEsol, and corrected for its size, with r²SCAN+rVV10's changes of energy in a larger supercell of 114 atoms at four k-points", "program": "Our DFT code, after the semilocal runs in VASP 6.6.1, with our own scripts for the search, the relaxations and the size correction", "known_error": "As it's run here, against 9 measured levels of interstitials (all in Si or Ge), this method was 0.23 eV off on average, or 20% of the gap (54% at worst), and mostly too high, where guessing mid-gap is 26% off. Any that it didn't find in the gap (2) count as at its edge. That missed our pass mark, since it lacked over a fifth of the levels. It gave no value for 1 more. The tests of the method as it's run here weren't blind: the calculation, and our rules for which values count, were refined after results on those cases had been seen, though nothing was fitted to them."}, "values": {"host_band_gap_eV": 1.38, "stable_charges": [1, -1], "further_charges_may_be_stable": true, "transition_levels": [{"charges": "+1/-1", "above_valence_band_eV": 0.11, "below_conduction_band_eV": 1.27}]}}}, "agreement": "The functionals r²SCAN+rVV10, HSE06 and DD-RSH-CAM agree that this defect can turn negative (an acceptor level), but not on whether it can also turn positive (a donor level): in r²SCAN+rVV10 it is stable at a charge of 0 and −1; in HSE06 at +1, 0 and −1; in DD-RSH-CAM at +1 and −1. A level counts here however deep it is, and needn't dope the crystal. Further charges may be stable in DD-RSH-CAM. The one level that can be compared is (0/−1): r²SCAN+rVV10 and HSE06 make it shallow by the same hydrogen-like model, and differ by under 1% of the gap. These results aren't independent: the hybrids start from r²SCAN+rVV10's structures and spins, or from each other's, and try no other charge, and r²SCAN+rVV10 takes HSE06's band edges.", "formation_energy_from_the_elements_in_mid_gap": {"about": "The guest comes from its element at 0 K, and any atom that it replaces returns to its own, so no compound limits their chemical potentials. The Fermi level is in the middle of HSE06's gap, and each method has its own lowest charge there. The elements have r²SCAN's structures and magnetic orders in each method, but for weak moments and moves worth under 0.05 eV, and any change that r²SCAN found in a larger supercell is added in each. Unless it's noted otherwise, the r²SCAN and rev-vdW-DF2 values are VASP's, shifted by our DFT code's difference from it on single points in r²SCAN. The HSE06 value comes from the same code and supercells as its levels, with no dispersion forces. The rev-vdW-DF2 value comes from single points in VASP on r²SCAN's structures and spins, at each charge within 0.5 eV of the lowest in r²SCAN. HSE06's and rev-vdW-DF2's formation energies haven't been checked against measurements.", "r²SCAN+rVV10": {"program": "VASP, shifted towards our DFT code", "charge": -1, "energy_eV": -1.29}, "HSE06": {"program": "our DFT code", "charge": -1, "energy_eV": -0.97, "by_charge_with_fermi_level_at_valence_band_top_eV": {"−1": -0.27}}, "rev-vdW-DF2": {"program": "VASP, shifted towards our DFT code", "charge": -1, "energy_eV": -1.38}, "agreement": {"on_the_sign": "they agree", "spread_eV": 0.41, "spread_as_percent_of_the_mean_size": 34}}, "explaining_quantities": {"about": "These are for the first supercell, and the charges that came out stable, except those whose energy is only an estimate. Each functional relaxes from the last one's structure, and stops once it's predicted to gain under 8 meV more (16 in r²SCAN, after its first step), so distances may be a few hundredths of an Å off its own minimum, or still the last one's. One k-point can split bonds that should be equal, by as much as 6% for a soft centre in a narrow gap, and so a splitting of that size doesn't show a real distortion. A guest's move off its site may be false too. Orbitals are Kohn–Sham ones at the supercell's one k-point, which misses the band edges, and count from that functional's own valence-band top with no correction for the cell's charge, so they aren't transition levels. The nearest atoms needn't all be bonded.", "host_band_edges_on_r²SCAN+rVV10's_structure_with_the_mean_potentials_aligned": {"r²SCAN+rVV10": {"valence_band_top_eV": 0.0, "conduction_band_bottom_eV": 0.98}, "HSE06": {"valence_band_top_eV": -0.24, "conduction_band_bottom_eV": 1.15}}, "host_static_permittivity_in_r²SCAN_principal_values": [6.8, 16.4, 16.4], "r²SCAN+rVV10": {"moments_and_shares": "within VASP's atomic spheres", "by_charge": {"-1": {"no_atom_moved_in_this_functional": true, "nearest_atoms_Å": {"Se": [2.54, 2.55, 2.57, 2.57, 2.58, 2.58]}, "largest_move_of_a_host_atom_Å": 0.09, "the_cell's_moment_μB": 0, "highest_filled_orbital": {"eV": -0.21, "percent_on_the_guest": 1}, "lowest_empty_orbital": {"eV": 1.25, "percent_on_the_guest": 0}}}}, "HSE06": {"moments_and_shares": "Hirshfeld's and Voronoi's, in our DFT code", "by_charge": {"+1": {"nearest_atoms_Å": {"Se": [1.74, 2.81, 2.84, 2.84]}, "largest_move_of_a_host_atom_Å": 0.48, "the_cell's_moment_μB": 0, "highest_filled_orbital": {"eV": -0.2, "percent_on_the_guest": 0}, "lowest_empty_orbital": {"eV": 1.25, "percent_on_the_guest": 4}}, "-1": {"no_atom_moved_in_this_functional": true, "nearest_atoms_Å": {"Se": [2.56, 2.57, 2.58, 2.59, 2.59, 2.6]}, "largest_move_of_a_host_atom_Å": 0.09, "the_cell's_moment_μB": 0, "highest_filled_orbital": {"eV": -0.23, "percent_on_the_guest": 1}, "lowest_empty_orbital": {"eV": 1.7, "percent_on_the_guest": 0}}}}, "DD-RSH-CAM": {"moments_and_shares": "Hirshfeld's and Voronoi's, in our DFT code", "by_charge": {"+1": {"nearest_atoms_Å": {"Se": [1.71, 2.82, 2.84, 2.85]}, "largest_move_of_a_host_atom_Å": 0.47, "the_cell's_moment_μB": 0, "highest_filled_orbital": {"eV": -0.2, "percent_on_the_guest": 0}, "lowest_empty_orbital": {"eV": 1.25, "percent_on_the_guest": 1}}, "-1": {"no_atom_moved_in_this_functional": true, "nearest_atoms_Å": {"Se": [2.56, 2.57, 2.58, 2.59, 2.59, 2.6]}, "largest_move_of_a_host_atom_Å": 0.09, "the_cell's_moment_μB": 0, "highest_filled_orbital": {"eV": -0.22, "percent_on_the_guest": 1}, "lowest_empty_orbital": {"eV": 1.68, "percent_on_the_guest": 0}}}}}, "structure": {"host": {"relaxed_in": "r²SCAN+rVV10", "relaxed_by": "our DFT code", "cell": {"a": 3.305, "c": 13.093}, "sites": [["Mo", "2c", "1/3", "2/3", 0.25], ["Se", "4f", "1/3", "2/3", 0.6234]], "starting_structure": "a calculated one from the Materials Project"}, "defect_in_r²SCAN+rVV10": {"supercell_vectors_Å": [[9.916, 0.0, 0.0], [4.958, 8.588, 0.0], [0.0, 0.0, 13.093]], "the_16_nearest_atoms_from_the_guest_by_charge_Å": {"-1": [["Se", 0.01, -1.91, 1.67], ["Se", -1.66, 0.98, 1.67], ["Se", -1.67, -0.96, -1.7], ["Se", 1.69, 0.99, 1.67], ["Se", 1.68, -0.95, -1.7], ["Se", 0.01, 1.94, -1.7], ["Mo", -1.64, -0.94, 3.32], ["Mo", 1.66, -0.94, 3.31], ["Mo", 0.01, 1.92, 3.31], ["Mo", 0.01, -1.89, -3.34], ["Mo", -1.64, 0.97, -3.34], ["Mo", 1.67, 0.97, -3.34], ["Se", -3.29, -1.89, 1.65], ["Se", 3.31, -1.88, 1.65], ["Se", 0.01, -3.8, -1.68], ["Se", -3.29, 1.92, -1.68]]}}}, "notes": {"on all the methods": ["Charges from +1 to −1 were calculated, in a supercell of 54 atoms whose images lie 9.9 Å apart. There, at one mean-value k-point, away from Γ, VASP relaxed 41 defect structures with PBEsol, and then, with r²SCAN+rVV10, the best at each charge that the defect held. A relaxation stops, often at its first step in the second functional, once it is predicted to gain under 4 meV more in the first or 8 meV in the second (16 after its first step), and that gain is counted. One that runs out of steps may have up to 50 meV left. The size correction (after Kumagai and Oba) uses a static permittivity of 6.8 to 16.4 by axis. That correction takes the crystal as uniform, and served for the search's comparisons of sites, structures and spins in PBEsol and r²SCAN+rVV10, and for relaxation energies. For the formation energies and levels it was then replaced, in each functional and supercell, by a like correction for a Gaussian charge in a stack of dielectric slabs, one for each layer, with 0.6 Å of vacuum between them and the same overall permittivities. That includes a dipole across the nearest gap between layers, whose size was matched to the far atoms' potentials. None of the tests against measurements used the slabs. Of the structures in PBEsol, 24 began from random places, at charges of +1 and −1, and one of these came to no usable end. Where PBEsol left other forms near the best there, the lowest few were relaxed in r²SCAN+rVV10 too. Last, six in PBEsol began from the best structure of a nearby charge. That stage found no clearly lower state that is counted.", "Each layer's mean position in its plane was held, since in a supercell one defect can make whole layers slide, as it couldn't in a large crystal.", "Only its likeliest places and some random ones were calculated, so a lower one may have been missed.", "A guest that takes a host atom's site, and leaves that atom between the others, can count as this defect too, but the search often misses such forms. The values aren't compared with those of the two as separate defects, which may cost less.", "Only the nearest neighbours are listed, so longer bonds may be left out.", "Every value leaves out spin–orbit coupling, which in r²SCAN+rVV10 hardly changes the host's gap.", "The host was relaxed with its symmetry kept. On a coarser k-mesh that both codes took, VASP's gap with the supercell's PAW files differs from our DFT code's in HSE06 by −0.001 eV (−0.1%), and in DD-RSH-CAM by +0.014 eV (+1.0%).", "DD-RSH-CAM's share of exact exchange comes from the electronic permittivity in r²SCAN, and wasn't made self-consistent. Fitted to the screening in the random-phase approximation on r²SCAN's bands, its inverse range is 1.35 Å⁻¹.", "The search can still miss a lower structure. In 91 settled defects of a random sample, twelve further random starting structures at each charge that they held lowered the least energy at some Fermi level by over 0.1 eV in 11, in r²SCAN's first supercell. The median of those falls was 0.4 eV (17% of the gap), and the largest 1.9 eV. Counting unstable charges too, 27 of 424 states fell by over 0.1 eV. This record's values include no such further random structures.", "To scale any error here, 0.1 eV is 7.2% of this crystal's gap in HSE06. The tests and other runs of ours that the methods' notes cite mostly used earlier builds of the programs."], "on r²SCAN+rVV10": ["Aligned by the mean electrostatic potential, HSE06's valence-band top lies 0.24 eV below r²SCAN+rVV10's, and its conduction-band bottom 0.18 eV above r²SCAN+rVV10's, whose gap is 0.98 eV with the supercell's settings. Unless it is said below, a deep level stays put while those edges move, so its depth changes by that edge's shift.", "With r²SCAN+rVV10, VASP also relaxed the states that are stable or nearly so in a larger supercell, of 114 atoms whose images lie 14.4 Å apart, and corrected them likewise. That changed their energies by 0.00 eV at +1 and +0.01 eV at −1. In that cell they and the perfect crystal were last relaxed with four k-points in place of one, which by itself changed their energies by up to 0.01 eV. The results include those changes, while the structures are the first cell's. Any other charge takes the change of the nearest one that was repeated. Counting from the valence-band top, the first cell alone gave (0/−1) shallow, about 0.083 eV from the valence-band top by a hydrogen-like model.", "The level (0/−1) is shallow: no deeper state of its hole was found by a search that began in PBEsol, and a hydrogen-like model with a calculated band mass of 0.92 free-electron masses binds it by roughly 0.083 eV. No positive state was found to be stable in the gap (though the crossing (+1/−1) lies only 0.02 eV inside the valence band).", "At a charge of −1, it has 6 Se at 2.54 to 2.58 Å.", "At a charge of +1 it or the atoms near it can rearrange, but the best such structure that was found misses being stable by 0.13 eV where it comes nearest: it has 1 Se at 1.78 Å, and two Se have formed a bond of 2.86 Å.", "From its element at 0 K, whatever else that would form, it costs 2.80 eV less.", "F₂ is taken as no richer than at 1000 K and 1 bar, and all else is at 0 K.", "The chemical potentials rest on energies at 0 K in r²SCAN+rVV10, by our DFT code, of the elements, the host and any competing phases, each relaxed within its symmetry and searched for lower magnetic states in small cells. Those phases were picked from lists of known and predicted crystals by earlier calculations and learned potentials' estimates, so one may have been missed. Unmeasured cells that seem to be only the host with a little of the guest weren't counted.", "The potentials depend on a compound that is made of molecules, and is counted as a solid at 0 K. If it's a gas in a real growth, the defect's cost could differ by an eV or more."], "on HSE06": ["Our DFT code then relaxed the perfect cell and four of the defect's structures in HSE06, on the same lattice but without dispersion forces. The perfect cell's atoms moved by up to 0.02 Å, which gained 0.16 eV, and the defect's structures were given the same moves beforehand. The valence-band top and the gap of 1.41 eV are HSE06's by our DFT code for the crystal's own cell, whose atoms were relaxed likewise, but on a k-mesh and with its symmetry kept. That widened the gap by 0.02 eV.", "At each structure's end our DFT code searched for a lower electronic state, with the net spin free. The atoms were held in that search, so it can miss a state that is lower only once they have moved. For the states that count it found none more than 0.03 eV lower.", "With r²SCAN+rVV10, VASP also relaxed the states that are stable or nearly so in a larger supercell, of 114 atoms whose images lie 14.4 Å apart, and corrected them likewise. That changed their energies by 0.00 eV at +1 and +0.01 eV at −1. In that cell they and the perfect crystal were last relaxed with four k-points in place of one, which by itself changed their energies by up to 0.01 eV. HSE06 wasn't run in that cell, and its energies at those charges are given the same changes. Any other charge takes the change of the nearest one that was repeated.", "As the Fermi level rises through the gap, the defect's charge goes from +1 to 0, then −1. (+1/0) lies 0.03 eV above the valence-band top and 1.39 eV below the conduction-band bottom. (0/−1) is shallow: no deeper state of its hole was found, and a hydrogen-like model with a calculated band mass of 0.92 free-electron masses binds it by roughly 0.083 eV.", "Counting from the valence-band top, the study from r²SCAN+rVV10's energies, in HSE06's gap of 1.39 eV on r²SCAN's structure, has (0/−1) shallow, about 0.083 eV from the valence-band top by a hydrogen-like model.", "At a charge of −1, it has 6 Se at 2.56 to 2.60 Å. At a charge of +1, it has 1 Se at 1.74 Å.", "In HSE06 some of the charge is in a band at a charge of 0, so that state is left out.", "The defect's own relaxation in HSE06 gained 0.06 eV at +1 and 0.00 eV at −1.", "These further numbers aren't settled. A state at a charge of 0 isn't counted, since some of the charge is in a band. If it is counted, then by HSE06's own states, at +1, 0 and −1, the metastable (0/−1) lies 0.01 eV above the valence-band top. The energy of so spread a hole depends on the cell. At its one k-point, the perfect crystal's highest filled level lies 0.26 eV below the valence-band top, and the hole gains up to 0.12 eV by exchange with itself.", "A shallow level's depth isn't the hybrid's own, since the model takes the mass and permittivity that the study in r²SCAN used. The level (+1/0) lies so near the valence-band top that the charge +1 may not be stable."], "on DD-RSH-CAM": ["Our DFT code then relaxed the perfect cell and four of the defect's structures in DD-RSH-CAM, on the same lattice but without dispersion forces. The perfect cell's atoms moved by up to 0.02 Å, which gained 0.14 eV, and the defect's structures were given the same moves beforehand. The valence-band top and the gap of 1.38 eV are DD-RSH-CAM's by our DFT code for the crystal's own cell, whose atoms were relaxed likewise, but on a k-mesh and with its symmetry kept. That widened the gap by 0.02 eV. DD-RSH-CAM's share of exact exchange falls from 100% at short range to 8% at long range, which is the inverse of the crystal's electronic permittivity, and is half way between at 0.4 Å. Where a band edge is made of d levels whose shell isn't full, DD-RSH-CAM's gap can be far too wide: by 1 to 3 eV in the monoxides from MnO to NiO (Liu et al., 2020, J. Phys.: Condens. Matter 32, 015502). In our tests it is 0.7 eV too wide in TiO₂, whose shell is empty, and in LiCoO₂, whose cobalt has no moment, it is 6.5 eV where HSE06 gives 4.2.", "At each structure's end our DFT code searched for a lower electronic state, with the net spin free. The atoms were held in that search, so it can miss a state that is lower only once they have moved. For the states that count it found none more than 0.03 eV lower.", "With r²SCAN+rVV10, VASP also relaxed the states that are stable or nearly so in a larger supercell, of 114 atoms whose images lie 14.4 Å apart, and corrected them likewise. That changed their energies by 0.00 eV at +1 and +0.01 eV at −1. In that cell they and the perfect crystal were last relaxed with four k-points in place of one, which by itself changed their energies by up to 0.01 eV. DD-RSH-CAM wasn't run in that cell, and its energies at those charges are given the same changes. Any other charge takes the change of the nearest one that was repeated.", "As the Fermi level rises through the gap, the defect's charge goes from +1 to −1. (+1/−1) lies 0.11 eV above the valence-band top and 1.27 eV below the conduction-band bottom. It takes more than one electron at once, but there the charge 0 lies 0.03 eV higher by a hydrogen-like estimate, so near that a negative U isn't shown.", "Counting from the valence-band top, the study from r²SCAN+rVV10's energies, in HSE06's gap of 1.4 eV, has (0/−1) shallow, about 0.083 eV from the valence-band top by a hydrogen-like model.", "At a charge of −1, it has 6 Se at 2.56 to 2.60 Å. At a charge of +1, it has 1 Se at 1.71 Å.", "In DD-RSH-CAM some of the charge is in a band at a charge of 0, so that state is left out.", "The defect's own relaxation in DD-RSH-CAM gained 0.08 eV at +1 and 0.00 eV at −1.", "A charge of 0 came out stable in r²SCAN, and here its energy is only an estimate, so the level that skips it may be false.", "The level (+1/−1) lies so near the valence-band top that the charge +1 may not be stable."]}, "run_times": ["HSE06 single point, with a search for lower states, in our DFT code (54 atoms): 1,035 s on 8 vCPUs (Intel Xeon).", "HSE06 relaxation, with a search for lower states, in our DFT code, 5 runs (54 to 55 atoms): 697 to 12,967 s each on 8 vCPUs (AMD EPYC, Intel Xeon).", "HSE06 band edges of the host in our DFT code, 2 runs (6 atoms): 13 to 35 s each on 16 vCPUs (AMD EPYC, Intel Xeon).", "HSE06 relaxation of the host's own cell in our DFT code (6 atoms): 10 s on 8 vCPUs (AMD EPYC).", "DD-RSH-CAM single point, with a search for lower states, in our DFT code (54 atoms): 1,209 s on 8 vCPUs (AMD EPYC).", "DD-RSH-CAM relaxation, with a search for lower states, in our DFT code, 5 runs (54 to 55 atoms): 926 to 11,963 s each on 8 vCPUs (AMD EPYC, Intel Xeon).", "DD-RSH-CAM band edges of the host in our DFT code, 2 runs (6 atoms): 21 to 41 s each on 16 vCPUs (AMD EPYC, Intel Xeon).", "DD-RSH-CAM relaxation of the host's own cell in our DFT code (6 atoms): 13 s on 8 vCPUs (AMD EPYC).", "HSE06 single point of a reference in our DFT code (2 atoms): 5 s on 8 vCPUs (AMD EPYC).", "r²SCAN+rVV10 single point, with a search for lower states, in our DFT code, 2 runs (54 to 55 atoms): 230 to 302 s each on 8 vCPUs (Intel Xeon).", "r²SCAN+rVV10 single point of a reference in our DFT code (2 atoms): 4 s on 8 vCPUs (AMD EPYC)."]}